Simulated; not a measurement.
{"title": "Sb in place of Si, by its depth in Si(001)-2×1, strained by −3.0% in its plane", "sort": "surface segregation", "process": "epitaxy on Si from the vapour, or its doping, pretreatment or contamination", "equation": "Sb (deep) + Si (shallow) → Sb (shallow) + Si (deep)", "surface": "Si(001)-2×1, strained by −3.0% in its plane: rows of dimers, eight to a cell. It is clean.", "series": [{"series": "surface segregation, as the dopant changes (crystal: Si; face: (001)-2×1; cover: none; strain: strained by −3.0% in its plane)", "what_changes": "the dopant", "here": "Sb"}, {"series": "surface segregation, as the strain changes (dopant: Sb; crystal: Si; face: (001)-2×1; cover: none)", "what_changes": "the strain", "here": "strained by −3.0% in its plane"}, {"series": "surface segregation, as the crystal changes (dopant: Sb; face: (001)-2×1; cover: none; strain: strained by −3.0% in its plane)", "what_changes": "the crystal", "here": "Si"}, {"series": "surface segregation, as the cover changes (dopant: Sb; crystal: Si; face: (001)-2×1; strain: strained by −3.0% in its plane)", "what_changes": "the cover", "here": "none"}], "method": {"slab": "The slab has 14 atomic layers, and was built, before its strain, at the bulk's r²SCAN+rVV10 lattice constants. Its lowest two layers are held, as is the underside's ending of H. The top's reconstruction and cover were chosen, and weren't tested against others. The dopant was relaxed from the lattice's sites. No other form, such as an interstitial, was searched for. For this record DFT relaxed all but the 64 held atoms of the slab's 256 (Si₂₂₃SbH₃₂), in a periodic cell of 14.91 by 14.91 Å at 90° (2.22 nm²) that is 32.5 Å high.", "dft": "Plane-wave PAW DFT in our DFT code, with a cutoff of 510 eV (around which the plane waves fade out), the single k-point (0.25, 0.25), Gaussian smearing of 0.02 eV and a dipole correction. Structures were converged on r²SCAN+rVV10's own forces, to 0.03 eV/Å unless a doubt says otherwise, by our optimiser, in which a learned potential only chooses the next point. Each energy is then a single point with a search for lower electronic states, magnetic ones included. The values in HSE06-D3(BJ), rev-vdW-DF2 and RPBE are such single points on r²SCAN+rVV10's structures, and not those methods' own minima or saddles. RPBE has no dispersion term, so can put a state that dispersion binds, as it does a large adsorbed molecule, far too high. The values on a finer k-mesh are single points on the same structures.", "search": "Each slab was relaxed by DFT from the built lattice, with no search for rebuilt forms, so a lower form may exist.", "warnings": "The optimiser's points go through the program's interface for dynamics, which can warn of a trajectory's energy whenever the search jumps to an unrelated structure. A real change of electronic state at a given structure shows against its single point, and is then listed as a doubt."}, "known_errors": ["This sort of step missed our check against measurements. Against 6 measured segregation enthalpies on Si(001) and Ge(001), r²SCAN+rVV10 was off by 0.29 eV on average (53% of their mean size), and too low in 4. On the same structures the error was 0.30 eV (53%) in HSE06-D3(BJ), 0.26 eV (47%) in rev-vdW-DF2, 0.28 eV (51%) in RPBE. Of 9 differences over 0.3 eV between those cases, r²SCAN+rVV10 had the right sign in 8, and was off by 0.39 eV (72%) on average. The references are all one laboratory's, from growth that may not have reached equilibrium, and no compound was checked.", "On our structures, mostly of non-metals, VASP's single points repeated 133 of r²SCAN+rVV10's barriers to 0.008 eV on average (1% of their mean size), and 159 reaction energies to 0.012 eV (1%). A finer k-mesh moved such values by under 0.01 eV on average (under 1%), and by 0.17 eV at most.", "Segregation energies can depend more on the k-mesh than that average, where the dopant gives a carrier. A dopant can also give its carrier to the surface's own states, and its energy then needn't have levelled off by the deep reference's layer.", "Energies are electronic ones, extrapolated to no smearing, with no zero-point, thermal or entropy terms and no spin–orbit coupling. They hold for this slab and coverage, and the slab's size wasn't varied for this case."], "doubts": ["Some of these results are doubtful; see the notes after them."], "values": [{"quantity": "segregation energy to the top atomic layer", "definition": "The neutral slab's energy with the Sb atom there, less that with it in the ninth atomic layer, so it's negative where the shallower site is favoured. There is one Sb atom to 222 Å² of the face, so neither state is the dilute bulk's. A state whose carrier was spread out was also relaxed from the structure and moments of one in which it's trapped.", "eV": {"r²SCAN+rVV10": -1.88, "HSE06-D3(BJ)": -1.77, "rev-vdW-DF2": -1.72, "RPBE": -1.77, "r²SCAN+rVV10 on a finer k-mesh": -1.83}, "agreement": "The slab's 3 methods with dispersion agree on the sign, and span 0.16 eV, or 9% of r²SCAN+rVV10's value. RPBE, without dispersion, has the same sign as r²SCAN+rVV10."}, {"quantity": "segregation energy to the second atomic layer", "definition": "As for the value before, at this site.", "eV": {"r²SCAN+rVV10": -0.61, "HSE06-D3(BJ)": -0.61, "rev-vdW-DF2": -0.54, "RPBE": -0.56, "r²SCAN+rVV10 on a finer k-mesh": -0.55}, "agreement": "The slab's 3 methods with dispersion agree on the sign, and span 0.07 eV, or 11% of r²SCAN+rVV10's value. RPBE, without dispersion, has the same sign as r²SCAN+rVV10."}, {"quantity": "segregation energy to the third atomic layer (between the dimer rows)", "definition": "As for the value before, at this site.", "eV": {"r²SCAN+rVV10": -0.32, "HSE06-D3(BJ)": -0.34, "rev-vdW-DF2": -0.25, "RPBE": -0.29, "r²SCAN+rVV10 on a finer k-mesh": -0.27}, "agreement": "The slab's 3 methods with dispersion agree on the sign, and span 0.09 eV, or 28% of r²SCAN+rVV10's value. RPBE, without dispersion, has the same sign as r²SCAN+rVV10."}, {"quantity": "segregation energy to the third atomic layer (under a dimer row)", "definition": "As for the value before, at this site.", "eV": {"r²SCAN+rVV10": -0.29, "HSE06-D3(BJ)": -0.29, "rev-vdW-DF2": -0.21, "RPBE": -0.23, "r²SCAN+rVV10 on a finer k-mesh": -0.24}, "agreement": "The slab's 3 methods with dispersion agree on the sign, and span 0.08 eV, or 28% of r²SCAN+rVV10's value. RPBE, without dispersion, has the same sign as r²SCAN+rVV10."}, {"quantity": "segregation energy to the fourth atomic layer (between the dimer rows)", "definition": "As for the value before, at this site.", "eV": {"r²SCAN+rVV10": -0.31, "HSE06-D3(BJ)": -0.32, "rev-vdW-DF2": -0.29, "RPBE": -0.29, "r²SCAN+rVV10 on a finer k-mesh": -0.32}, "agreement": "The slab's 3 methods with dispersion agree on the sign, and span 0.03 eV, or 10% of r²SCAN+rVV10's value. RPBE, without dispersion, has the same sign as r²SCAN+rVV10."}, {"quantity": "segregation energy to the fourth atomic layer (under a dimer row)", "definition": "As for the value before, at this site.", "eV": {"r²SCAN+rVV10": -0.19, "HSE06-D3(BJ)": -0.18, "rev-vdW-DF2": -0.15, "RPBE": -0.14, "r²SCAN+rVV10 on a finer k-mesh": -0.19}, "agreement": "The slab's 3 methods with dispersion agree on the sign, and span 0.04 eV, or 21% of r²SCAN+rVV10's value. RPBE, without dispersion, has the same sign as r²SCAN+rVV10."}, {"quantity": "segregation energy to the sixth atomic layer", "definition": "As for the value before, at this site.", "eV": {"r²SCAN+rVV10": -0.12, "HSE06-D3(BJ)": -0.13, "rev-vdW-DF2": -0.11, "RPBE": -0.1, "r²SCAN+rVV10 on a finer k-mesh": -0.13}, "agreement": "The slab's 3 methods with dispersion agree on the sign, and span 0.02 eV, or 17% of r²SCAN+rVV10's value. RPBE, without dispersion, has the same sign as r²SCAN+rVV10."}], "notes": ["HSE06-D3(BJ)'s values are less sure, since the program warned of the state “Sb in the top atomic layer”, the state “Sb in the second atomic layer”, the state “Sb in the third atomic layer (between the dimer rows)”, the state “Sb in the third atomic layer (under a dimer row)”, the state “Sb in the fourth atomic layer (between the dimer rows)”, the state “Sb in the fourth atomic layer (under a dimer row)”, the state “Sb in the sixth atomic layer” and the state “Sb in the ninth atomic layer” (dispersion reference change, gap may close)."], "states": {"about": "All of these are r²SCAN+rVV10's, unless a key names another method. An atom's number is its place in the cell, and a bonded neighbour is any atom within about 1.3 times the sum of the covalent radii, which at a saddle can be a mere contact. Bader's charges are left out where their basins were doubtful, and on a slab with covalent bonds between like atoms, where their signs can mislead. Löwdin's are on another scale, and are too positive by the electrons that their orbitals miss, as their mean shows. Atoms' moments are Hirshfeld's. A slab's gap and edges are those of the whole thin slab at its k-points, surface states and underside included, so they aren't the material's own. Those points omit Γ, so they can overstate even the slab's gap, and serve only to compare states. The dipole is the whole cell's, and is positive where its positive end is on top.", "each": [{"state": "Sb in the top atomic layer", "formula": "Si₂₂₃SbH₃₂", "forms_relaxed_by_dft": 2, "bonded_neighbours_Å": {"Sb11": "Si27 2.59, Si23 2.59, Si12 2.65"}, "loewdin_charges_e": {"Sb11": 0.14, "mean of all atoms": 0.04}, "moments_muB": {"cell": 1.0, "Si12": 0.59}, "gap_eV": {"r²SCAN+rVV10": 0.65, "HSE06-D3(BJ)": 1.02}, "band_edges_from_the_vacuum_eV": {"r²SCAN+rVV10": {"highest_filled": -5.18, "lowest_empty": -4.53}, "HSE06-D3(BJ)": {"highest_filled": -5.34, "lowest_empty": -4.32}}, "dipole_e_Å": -0.22, "positions_Å": "Sb11 8.03 7.46 25.40; Si12 10.63 7.46 24.86; Si23 7.57 5.62 23.63; Si27 7.57 9.29 23.63"}, {"state": "Sb in the second atomic layer", "formula": "Si₂₂₃SbH₃₂", "forms_relaxed_by_dft": 5, "bonded_neighbours_Å": {"Sb23": "Si39 2.55, Si38 2.56, Si11 2.60, Si7 2.61"}, "loewdin_charges_e": {"Sb23": 0.37, "mean of all atoms": 0.04}, "moments_muB": {"cell": 1.0, "Si12": 0.52}, "gap_eV": {"r²SCAN+rVV10": 0.58, "HSE06-D3(BJ)": 0.87}, "band_edges_from_the_vacuum_eV": {"r²SCAN+rVV10": {"highest_filled": -5.2, "lowest_empty": -4.62}, "HSE06-D3(BJ)": {"highest_filled": -5.29, "lowest_empty": -4.42}}, "dipole_e_Å": -0.34, "positions_Å": "Si7 8.02 3.58 25.38; Si11 7.96 7.65 25.44; Sb23 7.50 5.64 23.86; Si38 5.45 5.59 22.34; Si39 9.36 5.60 22.11"}, {"state": "Sb in the third atomic layer (between the dimer rows)", "formula": "Si₂₂₃SbH₃₂", "forms_relaxed_by_dft": 3, "bonded_neighbours_Å": {"Sb38": "Si22 2.55, Si58 2.56, Si54 2.56, Si23 2.57"}, "loewdin_charges_e": {"Sb38": 0.35, "mean of all atoms": 0.04}, "moments_muB": {"cell": 1.0, "Si8": 0.52}, "gap_eV": {"r²SCAN+rVV10": 0.35, "HSE06-D3(BJ)": 0.61}, "band_edges_from_the_vacuum_eV": {"r²SCAN+rVV10": {"highest_filled": -4.99, "lowest_empty": -4.65}, "HSE06-D3(BJ)": {"highest_filled": -5.06, "lowest_empty": -4.45}}, "dipole_e_Å": -0.4, "positions_Å": "Si22 3.46 5.74 23.83; Si23 7.79 5.38 23.90; Sb38 5.64 5.60 22.51; Si54 5.57 3.59 20.92; Si58 5.62 7.59 20.90"}, {"state": "Sb in the third atomic layer (under a dimer row)", "formula": "Si₂₂₃SbH₃₂", "forms_relaxed_by_dft": 2, "bonded_neighbours_Å": {"Sb39": "Si59 2.51, Si55 2.52, Si24 2.56, Si23 2.60, Si11 3.10"}, "loewdin_charges_e": {"Sb39": 0.35, "mean of all atoms": 0.04}, "moments_muB": {"cell": 1.0, "Si8": 0.55}, "gap_eV": {"r²SCAN+rVV10": 0.51, "HSE06-D3(BJ)": 0.81}, "band_edges_from_the_vacuum_eV": {"r²SCAN+rVV10": {"highest_filled": -5.14, "lowest_empty": -4.63}, "HSE06-D3(BJ)": {"highest_filled": -5.24, "lowest_empty": -4.43}}, "dipole_e_Å": -0.42, "positions_Å": "Si11 8.46 7.43 24.50; Si23 7.45 5.42 23.92; Si24 11.20 5.66 23.93; Sb39 9.35 5.60 22.16; Si55 9.29 3.57 20.67; Si59 9.33 7.61 20.65"}, {"state": "Sb in the fourth atomic layer (between the dimer rows)", "formula": "Si₂₂₃SbH₃₂", "forms_relaxed_by_dft": 3, "bonded_neighbours_Å": {"Sb58": "Si75 2.55, Si38 2.56, Si42 2.56, Si74 2.56"}, "loewdin_charges_e": {"Sb58": 0.34, "mean of all atoms": 0.04}, "moments_muB": {"cell": 1.0}, "gap_eV": {"r²SCAN+rVV10": 0.15, "HSE06-D3(BJ)": 0.22}, "band_edges_from_the_vacuum_eV": {"r²SCAN+rVV10": {"highest_filled": -4.73, "lowest_empty": -4.59}, "HSE06-D3(BJ)": {"highest_filled": -4.61, "lowest_empty": -4.39}}, "dipole_e_Å": -0.42, "positions_Å": "Si38 5.58 5.42 22.58; Si42 5.58 9.49 22.58; Sb58 5.63 7.46 21.03; Si74 3.66 7.46 19.40; Si75 7.57 7.46 19.38"}, {"state": "Sb in the fourth atomic layer (under a dimer row)", "formula": "Si₂₂₃SbH₃₂", "forms_relaxed_by_dft": 2, "bonded_neighbours_Å": {"Sb59": "Si76 2.51, Si75 2.52, Si43 2.54, Si39 2.54"}, "loewdin_charges_e": {"Sb59": 0.32, "mean of all atoms": 0.04}, "moments_muB": {"cell": 1.0, "Si11": 0.19, "Si8": 0.11}, "gap_eV": {"r²SCAN+rVV10": 0.18, "HSE06-D3(BJ)": 0.29}, "band_edges_from_the_vacuum_eV": {"r²SCAN+rVV10": {"highest_filled": -4.78, "lowest_empty": -4.6}, "HSE06-D3(BJ)": {"highest_filled": -4.7, "lowest_empty": -4.41}}, "dipole_e_Å": -0.42, "positions_Å": "Si39 9.32 5.41 22.33; Si43 9.32 9.50 22.32; Sb59 9.35 7.45 20.83; Si75 7.27 7.46 19.40; Si76 11.42 7.46 19.41"}, {"state": "Sb in the sixth atomic layer", "formula": "Si₂₂₃SbH₃₂", "forms_relaxed_by_dft": 3, "bonded_neighbours_Å": {"Sb87": "Si102 2.52, Si75 2.53, Si71 2.53, Si103 2.54"}, "loewdin_charges_e": {"Sb87": 0.35, "mean of all atoms": 0.04}, "moments_muB": {"cell": 1.0}, "gap_eV": {"r²SCAN+rVV10": 0.13, "HSE06-D3(BJ)": 0.2}, "band_edges_from_the_vacuum_eV": {"r²SCAN+rVV10": {"highest_filled": -4.74, "lowest_empty": -4.61}, "HSE06-D3(BJ)": {"highest_filled": -4.62, "lowest_empty": -4.42}}, "dipole_e_Å": -0.59, "positions_Å": "Si71 7.38 3.56 19.64; Si75 7.43 7.62 19.64; Sb87 7.42 5.59 18.13; Si102 5.43 5.59 16.57; Si103 9.48 5.59 16.65"}, {"state": "Sb in the ninth atomic layer", "formula": "Si₂₂₃SbH₃₂", "forms_relaxed_by_dft": 3, "bonded_neighbours_Å": {"Sb139": "Si122 2.52, Si151 2.53, Si155 2.53, Si123 2.53"}, "loewdin_charges_e": {"Sb139": 0.35, "mean of all atoms": 0.04}, "moments_muB": {"cell": 1.0}, "gap_eV": {"r²SCAN+rVV10": 0.09, "HSE06-D3(BJ)": 0.14}, "band_edges_from_the_vacuum_eV": {"HSE06-D3(BJ)": {"highest_filled": -4.61, "lowest_empty": -4.47}}, "dipole_e_Å": -0.82, "positions_Å": "Si122 5.42 7.46 15.44; Si123 9.48 7.46 15.50; Sb139 7.47 7.46 13.96; Si151 7.46 5.43 12.45; Si155 7.46 9.48 12.45"}]}, "notes_on_the_results": {"doubts": ["In the deep reference the dopant's carrier is spread out, while with the dopant in some shallower sites it's trapped on one other atom. Those values include that trapping, which a hybrid tends to favour."]}, "run_times": ["a run of our DFT code that needed more memory, 17 runs (256 atoms): 338 to 1,644 s each on 16 vCPUs (AMD EPYC, Intel Xeon).", "r²SCAN+rVV10 relaxation in our DFT code, with the learned potential PET-MAD choosing the steps, 17 runs (256 atoms): 299 to 2,383 s each on 32 vCPUs (AMD EPYC, Intel Xeon).", "r²SCAN+rVV10 single point in our DFT code, with a search for lower electronic states, 23 runs (256 atoms): 328 to 1,140 s each on 16 vCPUs (AMD EPYC, AMD EPYC 9755, Intel Xeon, Intel Xeon 6975P-C).", "r²SCAN+rVV10 relaxation in our DFT code, with the learned potential PET-MAD choosing the steps, 6 runs (256 atoms): 476 to 1,364 s each on 16 vCPUs (AMD EPYC, Intel Xeon).", "rev-vdW-DF2 single point in our DFT code, with a search for lower electronic states, 8 runs (256 atoms): 252 to 590 s each on 16 vCPUs (AMD EPYC, Intel Xeon, Intel Xeon 6975P-C).", "RPBE single point in our DFT code, with a search for lower electronic states, 8 runs (256 atoms): 220 to 816 s each on 16 vCPUs (AMD EPYC, AMD EPYC 9755, Intel Xeon, Intel Xeon 6975P-C).", "HSE06-D3(BJ) single point in our DFT code, with a search for lower electronic states, 8 runs (256 atoms): 34 to 49 s each on one H100.", "r²SCAN+rVV10 single point in our DFT code, with a search for lower electronic states, 4 runs (256 atoms): 629 to 947 s each on 60 vCPUs (AMD EPYC).", "a run of our DFT code that needed more memory, 4 runs (256 atoms): 644 to 1,495 s each on 60 vCPUs (AMD EPYC).", "r²SCAN+rVV10 single point in our DFT code, with a search for lower electronic states, 4 runs (256 atoms): 756 to 1,324 s each on 32 vCPUs (AMD EPYC)."]}